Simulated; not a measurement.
{"formula": "NbPd14In", "space_group": "P4/mmm", "property": "optical response and colour of a metal", "method": {"name": "r²SCAN", "program": "dft", "known_error": "In our tests on 21 metals, its reflectance near 633 nm missed the measured one by 4 percentage points in the median, but by 19 to 28 in copper, TiN and AuAl₂, and in an earlier test by 38 in VN."}, "notes": ["The spectrum is that of independent particles, without local fields or spin–orbit coupling. The free electrons' damping isn't calculated, but taken as 0.1 eV. The transitions between bands are smeared by 0.1 eV, and their lifetimes, which would smooth peaks and dips, are left out.", "A reflectance is a flat surface's at normal incidence, and the colour is that of its mirror reflection in daylight. They and ε are means over polarisations. The film is free-standing and has that mean ε, and the sunlight is AM1.5G. The sphere is far smaller than the wavelength, and a value for a range is a mean over photon energy.", "The lowest plasmon is taken as the first energy at which ε₁ rises through zero with an ε₂ under 2, or under 5 if that zero is sharp."], "values": {"unscreened_plasma_energy_of_free_electrons_eV": 3.88, "least_unscreened_plasma_energy_over_polarisations_eV": 3.52, "polarisation_of_plasmon_and_onset": "across c", "lowest_plasmon_eV": null, "interband_onset_eV": null, "reflectance_percent": {"450 nm": 63, "550 nm": 68, "633 nm": 69, "650 nm": 70}, "permittivity_at_633_nm": {"ε1": -14, "ε2": 26}, "interband_ε2": {"0.5 eV": 86, "0.75 eV": 64, "1 eV": 47, "1.25 eV": 45, "1.5 eV": 46, "2 eV": 25, "3 eV": 13, "5 eV": 5.6}, "plasmonic_quality_−ε1/ε2_at_633_nm": 0.55, "colour_CIELAB": {"L*": 86, "a*": -1, "b*": 3, "C*": 3}, "sunlight_absorbed_by_an_opaque_piece_percent": 31, "daylight_through_a_10_nm_film_percent": 17, "width_of_hyperbolic_range_eV": 0.0, "absorption_of_a_small_sphere_in_water_um2_per_um3": {"400 to 700 nm": 13, "700 to 1350 nm": 3.2}, "mean_interband_ε2_from_800_to_2500_nm": 55}, "structure": {"cell": {"a": 5.617, "c": 7.752}, "sites": [["Nb", "1a", 0, 0, 0], ["Pd", "1b", 0, 0, 0.5], ["Pd", "1d", 0.5, 0.5, 0.5], ["Pd", "2e", 0, 0.5, 0.5], ["Pd", "2f", 0, 0.5, 0], ["Pd", "8r", 0.2458, 0.2458, 0.2469], ["In", "1c", 0.5, 0.5, 0]], "relaxed_in": "r²SCAN", "starting_structure": "a calculated one from the Alexandria database"}, "ground_state": {"method": "r²SCAN", "program": "dft", "energy_above_hull_meV_per_atom": 41, "magnetic_order": "none"}, "notes_on_the_results": {"notes": ["The free electrons' plasma energy is 3.88 eV (4.0 across c and 3.5 along c). The plasmon is given for light polarised across c, where the crystal conducts best. That polarisation's ε₁ first rises through zero at 8.12 eV, but with an ε₂ of 2.1 that is too damped to count as a plasmon. With such a loss a zero counts only if its width is under a fifth of its energy, and this one's width is 3.51 eV. That polarisation has no plasmon up to 24 eV.", "For light polarised across c, the ε₂ of the transitions between bands is already over 1 at 0.3 eV, the lowest energy that is looked at, so no onset is given.", "At 633 nm, depending on the polarisation, it reflects 68% across c and 72% along c, a contrast of 5 points by the unrounded values.", "The absorption of a small sphere of it in water has no strong, clear peak between 0.5 and 5 eV, but rises to 94 μm² per μm³ by 5 eV. The sphere's plasmon needs ε₁ near −3.5 and a small ε₂.", "From 0.93 eV to 1.05 eV, ε₁ is negative for one polarisation and positive for another, and that is the widest of several such stretches. But to count as hyperbolic it has to be larger in size than ε₂ in both, and no such range is 0.05 eV wide. Within that stretch it comes nearest at 1.00 eV, where ε is −16 + 44i across c and 0.68 + 59i along c."]}, "run_times": {"this_property": ["r²SCAN single point with independent-particle optics (16 atoms, 256 k-points, 291 bands, k·p interpolation between the k-points): 6.3 min on 4 vCPUs (Intel Xeon)."]}}